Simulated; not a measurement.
{"material": "amorphous Al₃₅Si₃₅K₂₅Sr₅ oxide", "nominal_atomic_percent": {"Al": 14.58, "K": 10.42, "O": 58.33, "Si": 14.58, "Sr": 2.08}, "how_its_cells_were_made": "The learned potential PET-MAD-S 1.6 cooled 6 melts of about 97 atoms (starting temperature 3800 to 4400 K) at 83 to 97 K/ps, with its pressure corrected to DFT's, to 45% of their starting temperature, and then to 300 K in a few ps. VASP, in r²SCAN+rVV10 without spin, then relaxed each glass's atoms and volume at 0 K. Springs kept the hot anions from pairing. So fast a quench leaves more disorder than a real glass has, and the composition may really crystallise or unmix.", "cell": "Number 6 of 6. One cell's values scatter about the glass's.", "atoms_in_the_cell": {"Al": 14, "K": 10, "O": 56, "Si": 14, "Sr": 2}, "structure": {"method": "A learned potential's quench, last relaxed in r²SCAN+rVV10 by our DFT code.", "cubic_cell_side_angstrom": 11.302, "positions_angstrom": {"Al": [[0.11, 10.97, 0.11], [3.15, 10.35, 0.85], [3.32, 4.59, 6.18], [9.91, 5.28, 4.26], [5.47, 9.47, 5.6], [0.33, 9.54, 5.56], [5.97, 4.32, 8.14], [10.41, 9.1, 8.69], [8.35, 1.42, 5.95], [0.04, 10.19, 2.54], [5.02, 9.99, 8.73], [3.01, 7.57, 4.97], [8.93, 6.4, 9.01], [2.75, 1.92, 7.32]], "K": [[8.85, 8.73, 0.28], [9.91, 4.57, 0.84], [0.64, 2.27, 4.39], [0.3, 6.32, 6.87], [11.05, 0.88, 8.04], [7.61, 11.19, 2.15], [3.46, 4.41, 10.18], [4.32, 7.13, 7.95], [6.65, 6.07, 4.9], [7.75, 1.85, 10.6]], "O": [[2.22, 4.43, 3.06], [6.89, 3.85, 3.08], [4.71, 8.0, 5.15], [10.26, 11.01, 1.41], [4.46, 1.68, 7.12], [2.18, 3.26, 6.4], [0.33, 10.64, 4.17], [9.3, 2.64, 6.77], [2.13, 9.11, 5.69], [9.15, 6.65, 3.43], [11.21, 9.65, 7.25], [5.21, 8.84, 9.98], [7.17, 4.29, 6.88], [9.08, 11.15, 5.66], [5.76, 6.97, 0.33], [4.32, 4.13, 4.72], [10.37, 7.37, 9.06], [2.04, 0.41, 6.64], [0.29, 5.52, 4.19], [3.75, 8.74, 0.89], [9.4, 5.18, 5.91], [4.22, 10.71, 5.52], [6.86, 4.57, 0.52], [2.98, 11.08, 10.55], [6.02, 5.43, 9.5], [11.02, 9.81, 10.19], [8.15, 8.66, 6.03], [10.85, 8.48, 2.32], [1.41, 10.27, 1.28], [4.22, 0.14, 1.72], [3.52, 9.81, 7.86], [0.75, 5.92, 1.53], [4.4, 4.61, 7.53], [4.67, 4.62, 2.07], [0.71, 1.17, 10.75], [5.7, 0.23, 9.06], [10.79, 8.12, 4.97], [6.12, 9.31, 7.37], [8.24, 6.38, 10.66], [5.59, 2.36, 1.17], [9.55, 3.76, 3.5], [7.83, 1.85, 4.32], [3.3, 6.95, 10.41], [8.65, 9.56, 8.56], [8.84, 9.31, 3.63], [6.7, 10.34, 4.67], [3.72, 2.35, 2.95], [6.89, 1.17, 6.84], [2.45, 2.03, 9.04], [8.39, 2.26, 1.68], [9.24, 4.74, 8.49], [2.31, 7.11, 3.41], [7.65, 7.16, 8.05], [2.73, 6.21, 6.02], [3.06, 2.15, 0.33], [6.12, 2.75, 8.9]], "Si": [[8.79, 4.19, 7.02], [4.11, 1.71, 1.48], [4.47, 7.85, 11.04], [7.68, 8.69, 7.6], [8.27, 2.87, 3.12], [2.93, 10.37, 6.47], [6.06, 3.86, 1.7], [5.8, 1.45, 8.02], [3.72, 3.99, 3.25], [6.71, 5.9, 10.85], [9.95, 8.04, 3.6], [1.35, 5.85, 3.01], [2.3, 1.24, 10.43], [8.25, 9.93, 5.02]], "Sr": [[5.32, 1.51, 4.85], [1.27, 7.77, 0.25]]}}, "density": {"method": "The volume that VASP's r²SCAN+rVV10 gave after the learned potential's quench.", "known_error": "It was 4% from the measured density (root mean square) in 45 oxide glasses and dense films.", "g_per_cm3": 2.57}, "thermal_conductivity": {"method": "Calculated by the harmonic theory of Allen and Feldman, in r²SCAN+rVV10 without spin, by our plane-wave PAW DFT code. That relaxed the cell's atoms again at its volume, to 0.003 eV/Å, and found its force constants by perturbation theory, at 500 eV and Γ. They were interpolated to 4×4×4 wavevectors, with the long-ranged forces of the Born charges. A mode's diffusivity sums its couplings to the others by the heat flux, and we gave that sum's delta function a Gaussian's standard deviation of 1.3 meV, which is four spacings of the lower half of the modes. The modes have Bose–Einstein statistics, and the structure is frozen at every temperature. Anharmonicity, the long free paths of sound waves, any electrons' heat and a film's interfaces are left out.", "known_error": "It usually reads low, and it failed its check on films. For about 55 bulk oxide glasses at room temperature, it gave a median 0.8 of the measured value, and 0.65 to 1.1 for eight in ten. About a quarter of those were measured as diffusivities, which we multiplied by our own heat capacities. For 19 oxide and nitride films the median was 0.8 too, but that range was 0.5 to 1.6, and it predicted the changes between one laboratory's films no better than assuming none. In–Zn and In–Ga–Zn oxides read 0.45 to 0.75, and no oxide of Hf or Zr could be checked. Other temperatures are nearly unchecked, and the cold values can be much lower still, as Si₃N₄'s was at 100 K.", "at_300_k_w_per_m_k": 0.756, "along_x_y_and_z_at_300_k_w_per_m_k": [0.677, 0.84, 0.751], "by_temperature_w_per_m_k": {"100 K": 0.393, "150 K": 0.537, "200 K": 0.635, "250 K": 0.705, "300 K": 0.756, "400 K": 0.824, "500 K": 0.865, "600 K": 0.892}}, "dielectric_response": {"method": "Perturbation theory in r²SCAN+rVV10 by our DFT code, on a shifted 2×2×2 mesh, with the ions' part from the harmonic modes at Γ. One soft mode can dominate that part in a cell.", "known_error": "These weren't themselves checked against measurements. In 356 oxide cells both constants were a median 2% above those of a method in VASP, whose static constant erred by about 25% against measured oxides. That one was 1.6 to 1.8 times too high for five of nine films with much La or Zr, and only 0.4 to 0.6 of the four highest measured constants, those of Nb₂O₅, SrTa₂O₆, LaLuO₃ and a bismuth borate.", "electronic_dielectric_constant": 2.33, "static_dielectric_constant": 7.39, "mean_born_charges_e": {"Al": 2.51, "K": 1.18, "O": -1.66, "Si": 2.96, "Sr": 2.35}}, "run_times": ["r²SCAN+rVV10 relaxation, perturbation theory with a field and Allen–Feldman sums in our DFT code (96 atoms): 406 s on 16 vCPUs (AMD EPYC)."]}